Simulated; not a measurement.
{"formula": "C10H16ClNO4", "space_group": "P2_1/m", "property": "effective masses", "method": {"name": "r²SCAN+rVV10 without spin–orbit coupling or phonons, as the bare bands' conductivity masses, averaged over each edge's carriers at 300 K", "program": "The DFT code and BoltzTraP2 26.3.1", "known_error": "We have no test on crystals of molecules, whose masses depend strongly on the functional, and whose real carriers often hop as small polarons."}, "notes": ["A carrier's mass is the harmonic mean over directions.", "The distance to the next band is the least at one k-point, among the states within 0.1 eV of the edge.", "Values are capped at 50 mₑ. A heavier mass is only rough, and the interpolation's noise can make it far too light.", "Coordinates of k are in the reciprocal axes of the conventional cell.", "The remaining notes are on the crystal's structure and ground state.", "In a crystal of molecules, the gap in r²SCAN+rVV10 was typically 35 to 45% narrower than by G₀W₀ in our tests."], "structure": {"cell": {"a": 4.697, "b": 7.767, "c": 15.53, "beta": 97.54}, "sites": [["C", "2e", 0.0254, 0.25, 0.4696], ["C", "2e", 0.1612, 0.25, 0.3858], ["C", "2e", 0.1273, 0.25, 0.6357], ["C", "2e", 0.2517, 0.25, 0.5493], ["C", "2e", 0.3637, 0.25, 0.7107], ["C", "2e", 0.833, 0.25, 0.8396], ["C", "4f", 0.2818, 0.594, 0.1912], ["C", "4f", 0.5172, 0.5956, 0.2556], ["H", "2e", 0.0095, 0.25, 0.9689], ["H", "2e", 1.0021, 0.25, 0.3279], ["H", "4f", -0.0094, 0.1366, 0.6389], ["H", "4f", 0.1143, 0.6373, 0.5283], ["H", "4f", 0.2011, 0.1408, 0.9071], ["H", "4f", 0.1907, 0.0264, 0.1655], ["H", "4f", 0.2974, 0.1366, 0.3825], ["H", "4f", 0.392, 0.1374, 0.5471], ["H", "4f", 0.3901, 0.5259, 0.7204], ["O", "2e", 0.3577, 0.25, 0.0815], ["O", "2e", 0.7885, 0.25, 0.1792], ["O", "4f", 0.2363, 0.5987, 0.9544], ["N", "2e", 0.0779, 0.25, 0.9086], ["Cl", "2e", 0.6666, 0.25, 0.0892]], "relaxed_in": "r²SCAN+rVV10", "starting_structure": "a measured one from the Crystallography Open Database"}, "values": {"electron_mass_mₑ": 2.8, "electron_masses_by_direction_mₑ": {"along a": 0.97, "along b": 17, "normal to the ab plane": "over 50"}, "electron_density_of_states_mass_mₑ": 6.3, "effective_density_of_conduction_states_at_300_K_per_cm3": 4e+20, "conduction_bottom_at": "zone-boundary point k = (0, 0.5, 0.5)", "distance_to_the_next_conduction_band_eV": 0.0, "hole_mass_mₑ": 2.9, "hole_masses_by_direction_mₑ": {"along a": 0.96, "normal to the ab plane": "over 50", "along b": "over 50"}, "hole_density_of_states_mass_mₑ": 8.7, "effective_density_of_valence_states_at_300_K_per_cm3": 6.5e+20, "valence_top_at": "zone-boundary point k = (0.5, 0.5, 0)", "distance_to_the_next_valence_band_eV": 0.0}, "ground_state": {"method": "r²SCAN+rVV10", "program": "dft", "energy_above_hull_meV_per_atom": 406, "magnetic_order": "none"}, "notes_on_the_results": {"notes": ["Electrons, whose edge lies at the zone-boundary point k = (0, 0.5, 0.5): 0.97 mₑ along a, 16.9 along b and 1300 normal to the ab plane, with a harmonic mean of 2.75. Their density-of-states mass, with all bands and valleys, is 6.33 mₑ. Two bands meet at the edge, to within 5 meV.", "Holes, whose edge lies at the zone-boundary point k = (0.5, 0.5, 0): 0.96 mₑ along a, 520 normal to the ab plane and 550 along b, with a harmonic mean of 2.86. Their density-of-states mass, with all bands and valleys, is 8.73 mₑ. Two bands meet at the edge, to within 5 meV.", "The remaining notes are on the crystal's structure and ground state.", "Its volume ends 6% smaller than in the measured structure from which it began. The calculation leaves out thermal and zero-point expansion."]}, "run_times": {"this_property": ["r²SCAN+rVV10 single point with band energies, 6 runs (64 atoms, 16 k-points): from 16 s (bands at 38 k-points) to 47 s (bands at 320 k-points) on 16 vCPUs, summing to 2.6 min.", "BoltzTraP2, band interpolation and Boltzmann transport (64 atoms, 6 bands, 516 irreducible k-points): 4 s on 4 vCPUs (Intel Xeon).", "Together these used 42 vCPU-minutes."]}}